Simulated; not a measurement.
{"formula": "YPdAl", "space_group": "Pnma", "property": "plasma frequency and Fermi velocity", "method": {"name": "r²SCAN", "program": "The DFT code and BoltzTraP2 26.3.1", "known_error": "In our tests on 28 metals, its plasma frequencies missed the measured ones by 13% in the median and were mostly too high, most of all in the magnets Fe and FeSn, at 1.7 and 2.6 times the measured."}, "notes": ["BoltzTraP2 interpolated the bands from 2610 irreducible k-points. The sums over the Fermi surface are at 300 K, without spin–orbit coupling. The plasma frequency is Drude's, unscreened. All electrons are taken to have one mean free path λ, which isn't calculated. Correlations that make electrons heavier are left out."], "values": {"plasma_frequency_eV": 3.48, "rms_fermi_velocity_1e5_m_per_s": 4.52, "resistivity_times_mean_free_path_1e-16_ohm_m2": 19.8, "lowest_plasma_frequency_eV": 2.77, "highest_plasma_frequency_eV": 3.93, "resistivity_times_mean_free_path_along_best_axis_1e-16_ohm_m2": 16.7, "resistivity_times_mean_free_path_along_worst_axis_1e-16_ohm_m2": 26.2}, "structure": {"cell": {"a": 6.933, "b": 4.45, "c": 7.707}, "sites": [["Y", "4c", 0.0312, 0.25, 0.1813], ["Pd", "4c", 0.2759, 0.25, 0.884], ["Al", "4c", 0.1457, 0.25, 0.5639]], "relaxed_in": "r²SCAN", "starting_structure": "a calculated one from the Materials Project"}, "ground_state": {"method": "r²SCAN", "program": "dft", "energy_above_hull_meV_per_atom": 0, "magnetic_order": "none"}, "notes_on_the_results": {"notes": ["The plasma frequency is 3.93 eV along b, 3.64 along a and 2.77 along c, with a root mean square of 3.48.", "The resistivity times λ is 16.7 × 10⁻¹⁶ Ω m² along b, 18.8 along a and 26.2 along c, with a harmonic mean of 19.8."]}, "run_times": {"this_property": ["r²SCAN single point with band energies, 11 runs (12 atoms, 200 k-points): from 10 s (bands at 69 k-points) to 70 s (bands at 870 k-points) on 16 vCPUs, summing to 5.5 min.", "BoltzTraP2, band interpolation and Boltzmann transport, 5 runs (12 atoms, 8 bands): from 3 s (69 irreducible k-points) to 45 s (2,610 irreducible k-points) on 4 vCPUs (AMD EPYC), summing to 69 s.", "Together these used 93 vCPU-minutes."]}}